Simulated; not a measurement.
{"formula": "Li8TaNb7O24", "space_group": "R3", "property": "Raman spectrum", "method": {"name": "harmonic modes at Γ, from force constants, Born charges and Raman tensors by perturbation theory in r²SCAN, with Placzek's formula for a powder's areas at 532 nm and 300 K, off resonance", "program": "The DFT code, with our own scripts for the modes, their symmetries and their areas", "known_error": "In our tests on 40 insulators, half of 110 measured Raman lines were met within 1.4%, and nine in ten within 7%; the line of largest area was the one that is measured strongest in 8 of 10 crystals (whose spectra we took from memory), and no efficiency was set against a measured one."}, "notes": ["Strongest means of largest area. Widths aren't calculated, and a narrow line may stand taller.", "Only a few kinds of bond are examined in naming a mode's motion, so it may also stretch others.", "Polar modes are given at their transverse frequencies, with only the Raman area that is scattered within about 15 cm⁻¹ of those. Their longitudinal and oblique waves scatter at other frequencies, and are left out of the lines, the total and the shares.", "The values leave out spin–orbit coupling.", "The remaining notes are on the crystal's structure and ground state.", "In a wide-gap oxide of Ti, V, Nb, Ta, Mo or W, the gap in r²SCAN is typically 0 to 15% below the measured edge of absorption, by our tests."], "caution": "Some of these results are doubtful; see the notes after them.", "structure": {"cell": {"a": 10.274, "c": 13.874}, "sites": [["Li", "3a", 0, 0, 0], ["Li", "3a", 0, 0, 0.4978], ["Li", "9b", 0.0001, 0.4999, 0.4984], ["Li", "9b", 0.1666, 0.8326, 0.3323], ["Ta", "3a", 0, 0, 0.7836], ["Nb", "3a", 0, 0, 0.2802], ["Nb", "9b", 0.0021, 0.5017, 0.281], ["Nb", "9b", 0.1666, 0.8334, 0.1135], ["O", "9b", 0.0222, 0.1717, 0.2171], ["O", "9b", 0.022, 0.3508, 0.7168], ["O", "9b", 0.0225, 0.6721, 0.2174], ["O", "9b", 0.0237, 0.8515, 0.7173], ["O", "9b", 0.1494, 0.4777, 0.217], ["O", "9b", 0.1497, 0.6719, 0.7173], ["O", "9b", 0.1616, 0.0185, 0.8834], ["O", "9b", 0.1615, 0.1445, 0.3839]], "relaxed_in": "r²SCAN", "starting_structure": "an ordered model of a disordered alloy, made by putting other elements into a structure from the Materials Project or the Crystallography Open Database and relaxing it with the learned potential PET-OMat"}, "values": {"lines_allowed_by_symmetry": 78, "strongest_line_cm-1": 626, "strongest_line_percent_of_area": 20, "strongest_line_efficiency_1e-9_per_cm_per_sr": 1100, "total_efficiency_1e-9_per_cm_per_sr": 5400, "lines": [{"frequency_cm-1": 93, "symmetry": "A", "area_percent_of_strongest": "<1", "kinetic_energy_and_motion": "Nb 45%, Ta 40%"}, {"frequency_cm-1": 95, "symmetry": "E", "area_percent_of_strongest": "<1", "kinetic_energy_and_motion": "Ta 44%, Nb 42%"}, {"frequency_cm-1": 107, "symmetry": "E", "area_percent_of_strongest": "<1", "kinetic_energy_and_motion": "Nb 76%, O 19%"}, {"frequency_cm-1": 112, "symmetry": "A", "area_percent_of_strongest": "<1", "kinetic_energy_and_motion": "Nb 79%, O 20%"}, {"frequency_cm-1": 118, "symmetry": "E", "area_percent_of_strongest": "<1", "kinetic_energy_and_motion": "Nb 85%"}, {"frequency_cm-1": 119, "symmetry": "A", "area_percent_of_strongest": "<1", "kinetic_energy_and_motion": "Nb 87%"}, {"frequency_cm-1": 155, "symmetry": "E", "area_percent_of_strongest": 56, "kinetic_energy_and_motion": "O 65%, Nb 27%"}, {"frequency_cm-1": 164, "symmetry": "E", "area_percent_of_strongest": 7, "kinetic_energy_and_motion": "Nb 52%, O 29%"}, {"frequency_cm-1": 167, "symmetry": "A", "area_percent_of_strongest": 1, "kinetic_energy_and_motion": "Nb 57%, O 27%, Li 16%"}, {"frequency_cm-1": 176, "symmetry": "A", "area_percent_of_strongest": 4, "kinetic_energy_and_motion": "Nb 39%, O 30%, Li 15%"}, {"frequency_cm-1": 181, "symmetry": "E", "area_percent_of_strongest": 2, "kinetic_energy_and_motion": "Nb 47%, O 36%, Li 16%"}, {"frequency_cm-1": 211, "symmetry": "A", "area_percent_of_strongest": "<1", "kinetic_energy_and_motion": "Nb 50%, O 32%"}, {"frequency_cm-1": 211, "symmetry": "E", "area_percent_of_strongest": "<1", "kinetic_energy_and_motion": "Nb 54%, O 37%"}, {"frequency_cm-1": 217, "symmetry": "A", "area_percent_of_strongest": "<1", "kinetic_energy_and_motion": "Nb 45%, Li 38%, O 16%"}, {"frequency_cm-1": 220, "symmetry": "E", "area_percent_of_strongest": "<1", "kinetic_energy_and_motion": "O 85%"}, {"frequency_cm-1": 220, "symmetry": "A", "area_percent_of_strongest": "<1", "kinetic_energy_and_motion": "O 87%"}, {"frequency_cm-1": 228, "symmetry": "E", "area_percent_of_strongest": 47, "kinetic_energy_and_motion": "O 48%, Nb 42%"}, {"frequency_cm-1": 247, "symmetry": "A", "area_percent_of_strongest": 69, "kinetic_energy_and_motion": "O 69%, Nb 19%"}, {"frequency_cm-1": 255, "symmetry": "E", "area_percent_of_strongest": 7, "kinetic_energy_and_motion": "O 70%, Li 18%"}, {"frequency_cm-1": 256, "symmetry": "A", "area_percent_of_strongest": 8, "kinetic_energy_and_motion": "O 72%, Li 16%"}, {"frequency_cm-1": 264, "symmetry": "E", "area_percent_of_strongest": 11, "kinetic_energy_and_motion": "O 81%"}, {"frequency_cm-1": 265, "symmetry": "A", "area_percent_of_strongest": 1, "kinetic_energy_and_motion": "O 91%"}, {"frequency_cm-1": 266, "symmetry": "E", "area_percent_of_strongest": 6, "kinetic_energy_and_motion": "O 86%"}, {"frequency_cm-1": 267, "symmetry": "A", "area_percent_of_strongest": 1, "kinetic_energy_and_motion": "O 47%, Li 46%"}, {"frequency_cm-1": 268, "symmetry": "E", "area_percent_of_strongest": 6, "kinetic_energy_and_motion": "O 61%, Li 33%"}, {"frequency_cm-1": 275, "symmetry": "A", "area_percent_of_strongest": 18, "kinetic_energy_and_motion": "Li 73%, O 18%"}, {"frequency_cm-1": 281, "symmetry": "E", "area_percent_of_strongest": "<1", "kinetic_energy_and_motion": "Li 63%, O 34%"}, {"frequency_cm-1": 282, "symmetry": "A", "area_percent_of_strongest": 8, "kinetic_energy_and_motion": "Li 48%, O 44%"}, {"frequency_cm-1": 292, "symmetry": "A", "area_percent_of_strongest": "<1", "kinetic_energy_and_motion": "O 54%, Li 39%"}, {"frequency_cm-1": 293, "symmetry": "E", "area_percent_of_strongest": 1, "kinetic_energy_and_motion": "O 74%, Li 19%"}, {"frequency_cm-1": 294, "symmetry": "E", "area_percent_of_strongest": "<1", "kinetic_energy_and_motion": "O 72%, Li 19%"}, {"frequency_cm-1": 295, "symmetry": "A", "area_percent_of_strongest": "<1", "kinetic_energy_and_motion": "O 70%, Li 25%"}, {"frequency_cm-1": 303, "symmetry": "A", "area_percent_of_strongest": 2, "kinetic_energy_and_motion": "O 55%, Li 32%"}, {"frequency_cm-1": 313, "symmetry": "E", "area_percent_of_strongest": 1, "kinetic_energy_and_motion": "Li 52%, O 45%"}, {"frequency_cm-1": 314, "symmetry": "A", "area_percent_of_strongest": "<1", "kinetic_energy_and_motion": "Li 51%, O 47%"}, {"frequency_cm-1": 318, "symmetry": "E", "area_percent_of_strongest": 28, "kinetic_energy_and_motion": "O 51%, Nb 26%, Li 21%"}, {"frequency_cm-1": 328, "symmetry": "A", "area_percent_of_strongest": "<1", "kinetic_energy_and_motion": "Li 70%, O 30%"}, {"frequency_cm-1": 329, "symmetry": "E", "area_percent_of_strongest": "<1", "kinetic_energy_and_motion": "Li 70%, O 30%"}, {"frequency_cm-1": 336, "symmetry": "A", "area_percent_of_strongest": "<1", "kinetic_energy_and_motion": "O 76%, Li 20%"}, {"frequency_cm-1": 338, "symmetry": "E", "area_percent_of_strongest": "<1", "kinetic_energy_and_motion": "O 73%, Li 22%"}, {"frequency_cm-1": 346, "symmetry": "A", "area_percent_of_strongest": 2, "kinetic_energy_and_motion": "O 92%"}, {"frequency_cm-1": 358, "symmetry": "E", "area_percent_of_strongest": 3, "kinetic_energy_and_motion": "Li 69%, O 27%"}, {"frequency_cm-1": 362, "symmetry": "E", "area_percent_of_strongest": "<1", "kinetic_energy_and_motion": "Li 50%, O 48%"}, {"frequency_cm-1": 364, "symmetry": "A", "area_percent_of_strongest": "<1", "kinetic_energy_and_motion": "O 55%, Li 44%"}, {"frequency_cm-1": 367, "symmetry": "E", "area_percent_of_strongest": "<1", "kinetic_energy_and_motion": "O 57%, Li 40%"}, {"frequency_cm-1": 367, "symmetry": "A", "area_percent_of_strongest": "<1", "kinetic_energy_and_motion": "O 56%, Li 41%"}, {"frequency_cm-1": 372, "symmetry": "E", "area_percent_of_strongest": 13, "kinetic_energy_and_motion": "Li 77%, O 18%"}, {"frequency_cm-1": 373, "symmetry": "A", "area_percent_of_strongest": "<1", "kinetic_energy_and_motion": "O 62%, Li 37%"}, {"frequency_cm-1": 377, "symmetry": "E", "area_percent_of_strongest": "<1", "kinetic_energy_and_motion": "O 57%, Li 42%"}, {"frequency_cm-1": 392, "symmetry": "A", "area_percent_of_strongest": "<1", "kinetic_energy_and_motion": "O 82%, Li 15%"}, {"frequency_cm-1": 393, "symmetry": "E", "area_percent_of_strongest": "<1", "kinetic_energy_and_motion": "O 81%, Li 16%"}, {"frequency_cm-1": 401, "symmetry": "A", "area_percent_of_strongest": "<1", "kinetic_energy_and_motion": "O 65%, Nb 27%"}, {"frequency_cm-1": 415, "symmetry": "A", "area_percent_of_strongest": "<1", "kinetic_energy_and_motion": "O 45%, Li 39%, Nb 16%"}, {"frequency_cm-1": 420, "symmetry": "E", "area_percent_of_strongest": 4, "kinetic_energy_and_motion": "O 48%, Li 37%"}, {"frequency_cm-1": 429, "symmetry": "E", "area_percent_of_strongest": 7, "kinetic_energy_and_motion": "O 87%"}, {"frequency_cm-1": 430, "symmetry": "A", "area_percent_of_strongest": "<1", "kinetic_energy_and_motion": "O 80%"}, {"frequency_cm-1": 437, "symmetry": "E", "area_percent_of_strongest": 7, "kinetic_energy_and_motion": "O 87%"}, {"frequency_cm-1": 442, "symmetry": "A", "area_percent_of_strongest": "<1", "kinetic_energy_and_motion": "O 64%, Li 18%"}, {"frequency_cm-1": 448, "symmetry": "E", "area_percent_of_strongest": 1, "kinetic_energy_and_motion": "O 62%, Nb 20%, Li 17%"}, {"frequency_cm-1": 457, "symmetry": "A", "area_percent_of_strongest": "<1", "kinetic_energy_and_motion": "O 71%, Li 18%"}, {"frequency_cm-1": 502, "symmetry": "E", "area_percent_of_strongest": "<1", "kinetic_energy_and_motion": "O 48%, Nb 26%, Li 23%"}, {"frequency_cm-1": 505, "symmetry": "A", "area_percent_of_strongest": "<1", "kinetic_energy_and_motion": "O 46%, Nb 29%, Li 24%"}, {"frequency_cm-1": 563, "symmetry": "E", "area_percent_of_strongest": "<1", "kinetic_energy_and_motion": "O 94%; stretches Nb–O"}, {"frequency_cm-1": 565, "symmetry": "A", "area_percent_of_strongest": "<1", "kinetic_energy_and_motion": "O 92%; stretches Nb–O"}, {"frequency_cm-1": 572, "symmetry": "E", "area_percent_of_strongest": 2, "kinetic_energy_and_motion": "O 94%; stretches Nb–O"}, {"frequency_cm-1": 575, "symmetry": "A", "area_percent_of_strongest": "<1", "kinetic_energy_and_motion": "O 96%; stretches Nb–O"}, {"frequency_cm-1": 580, "symmetry": "E", "area_percent_of_strongest": 43, "kinetic_energy_and_motion": "O 95%; stretches Nb–O"}, {"frequency_cm-1": 587, "symmetry": "A", "area_percent_of_strongest": 6, "kinetic_energy_and_motion": "O 94%; stretches Nb–O"}, {"frequency_cm-1": 597, "symmetry": "E", "area_percent_of_strongest": 4, "kinetic_energy_and_motion": "O 94%; stretches Nb–O"}, {"frequency_cm-1": 626, "symmetry": "A", "area_percent_of_strongest": 100, "kinetic_energy_and_motion": "O 97%; stretches Nb–O"}, {"frequency_cm-1": 667, "symmetry": "E", "area_percent_of_strongest": 2, "kinetic_energy_and_motion": "O 85%; stretches Nb–O"}, {"frequency_cm-1": 692, "symmetry": "E", "area_percent_of_strongest": "<1", "kinetic_energy_and_motion": "O 81%, Nb 16%; stretches Nb–O"}, {"frequency_cm-1": 703, "symmetry": "A", "area_percent_of_strongest": "<1", "kinetic_energy_and_motion": "O 79%, Nb 19%; stretches Nb–O"}, {"frequency_cm-1": 855, "symmetry": "E", "area_percent_of_strongest": 7, "kinetic_energy_and_motion": "O 93%; stretches Nb–O"}, {"frequency_cm-1": 856, "symmetry": "A", "area_percent_of_strongest": 1, "kinetic_energy_and_motion": "O 93%; stretches Nb–O"}, {"frequency_cm-1": 872, "symmetry": "E", "area_percent_of_strongest": "<1", "kinetic_energy_and_motion": "O 97%; stretches Nb–O"}, {"frequency_cm-1": 872, "symmetry": "A", "area_percent_of_strongest": "<1", "kinetic_energy_and_motion": "O 97%; stretches Nb–O"}, {"frequency_cm-1": 893, "symmetry": "A", "area_percent_of_strongest": "<1", "kinetic_energy_and_motion": "O 99%; stretches Nb–O"}], "optical_modes_by_where_symmetry_allows_them": {"Raman and infrared": "39A + 39E"}, "mean_electronic_permittivity": 4.88}, "ground_state": {"method": "r²SCAN", "program": "dft", "energy_above_hull_meV_per_atom": 0, "magnetic_order": "none"}, "notes_on_the_results": {"notes": ["The line at 247 cm⁻¹ is 69% as strong as the strongest, so the calculation's error could make them change places.", "In the vibration at 626 cm⁻¹, with the largest move of an atom taken as 0.1 Å, the first-order changes of length include −0.08 to +0.10 Å for Nb–O (1.88 to 2.14 Å long, and changing most at 1.88), −0.04 to +0.06 Å for Ta–O (1.90 to 2.10 Å long, and changing most at 1.90) and −0.04 to −0.01 Å for Li–O (2.04 to 2.26 Å long, and changing most at 2.05).", "A separate calculation of its harmonic spectrum, by frozen waves, found no imaginary mode at its own wavevectors."]}, "run_times": {"this_property": ["r²SCAN DFPT Γ-point phonons, permittivity and Born charges with their ground state (40 atoms, 3×3×3 k-mesh, further k-points of its own for the field's response): 2.0 min on 16 vCPUs (AMD EPYC).", "r²SCAN DFPT Raman tensors and χ⁽²⁾ with their ground state (40 atoms, 2×2×2 k-mesh, 3×3×3 k-mesh for the density and further k-points of its own for the field's response): 83 s on 16 vCPUs (AMD EPYC 9R45).", "Together these used 55 vCPU-minutes."]}}